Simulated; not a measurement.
{"material": "amorphous SiO₂/largely crystalline HfO₂ with an oxide layer of 50% Mo and 50% P", "family": "dipole layers between amorphous silica and largely crystalline hafnia", "design": {"dopant": "Mo", "codopant": "P", "share": 50}, "added_cations_1e14_per_cm2": {"Mo": 3.63, "P": 3.63}, "method": "Learned potentials made this structure. NEP89 quenched the two films, and PET-MAD relaxed them, and then, with every mass set to 25 u, melted the middle of the stack at 5000 K, held it at 3200 K for 4.5 ps, cooled it to 1400 K in 9 ps and then to 100 K, and relaxed it. r²SCAN at 500 eV (PAW, Γ point, dipole correction) then relaxed it for up to 12 steps, towards 0.12 eV/Å. Atoms tagged 0 stayed where the potentials put them, and those tagged 2 moved as one body. The undoped stacks' and crystalline oxides' values were calculated beforehand in the DFT code, with the same PAW files. A threshold shift is the vacuum step of a blank, which is the same stack with a layer of HfO₂, less this stack's. In trials with P alone, no chain of bonds joined the silica to the hafnia in 3 of 16 cells. The shift of such a cell is that of two separate faces with the oxide between them, and not of a bonded gate stack.", "check_against_measurements": "This method missed its check: for six elements, differences between mean shifts were 0.32 V off, where 0.25 was allowed and predicting no change gives 0.44. That supports a large change's direction, and not its size. The other quantities are unchecked. No measured shift was compared for Mo. No measured shift was compared for P.", "limits": "There is no silicon channel, gate metal or fixed charge, and the layer was put at the interface by hand. The potentials have no explicit long-range electrostatics. PET-MAD's energies favour large dipoles more than r²SCAN's do, so it probably exaggerates differences between layers. The slab's free faces can set its gap. The melt's height is fixed by an assumed volume for each oxide, which the added thickness mostly repeats.", "note": "This is one small glass. Its step scatters from glass to glass by 0.6 to 1.2 V, depending on the layer, so only the mean of many is a prediction. A state's shares are as the DFT code divides it among the atoms, and another division would give other shares.", "zero_of_the_shifts": "The blank only adds HfO₂ to HfO₂, which should shift nothing, yet its vacuum step lies 0.26 ± 0.05 V from that of the stack with no layer, for an unknown cause. So the zero of these shifts is unsure by about that much, and those from the blank were mostly more negative than the measured ones.", "threshold_shift_of_all_cells_V": {"mean": -0.335, "standard_error": 0.084, "cells": 124, "mean_from_the_stack_with_no_layer": -0.061}, "r2SCAN": {"vacuum_step_hafnia_less_silica_eV": -0.789, "slab_gap_eV": 2.394, "highest_filled_state_shares": {"Si": 0.0, "O": 0.95, "Hf": 0.05, "Mo": 0.0, "P": 0.0}, "lowest_empty_state_shares": {"Si": 0.0, "O": 0.39, "Hf": 0.07, "Mo": 0.54, "P": 0.0}, "threshold_shift_V": -0.989, "largest_force_left_eV_per_angstrom": 0.643, "dopants": {"Mo": {"effective_coordination_number": 3.99, "oxygen_bond_angstrom": 1.788, "share_of_its_oxygens_on_Si": 0.11, "share_of_its_oxygens_on_Hf": 0.53}, "P": {"effective_coordination_number": 3.97, "oxygen_bond_angstrom": 1.533, "share_of_its_oxygens_on_Si": 0.19, "share_of_its_oxygens_on_Hf": 0.56}}, "Si_O_Si_bridges": 45, "oxygens_on_one_Si": 6, "O_O_bonds": 0}, "structure_from_the_learned_potentials": {"cell_angstrom": [10.5, 10.5, 31.0], "elements": "Si O O Si O O O O O O O O O O Si O O O O Si O Si O Si O O O Si O O Si O Si Si O O O O O Si O O Si Si Si Si Si O O O O O O Si Si O O O Si Si Si Si O O O O O O Si Si O O O O O Hf O O Hf Hf O O O Hf Hf O Hf O Hf O O Hf O O O O O O O O O O Hf Hf O Hf O Hf Hf Hf O O Hf O O O O O O O O Hf O O O O O O Hf O O Hf O Hf Hf O Hf O Hf Hf Hf O O O O Mo Mo P O O O P Mo O P O O O O O O O O O P O O O O O Mo O O O", "tags": "011000001100101101111111010100100110011011101011111001101100001100000110122221121212221222111222221221211121111121112211121121211222111122212122111111111111111111111111111111", "positions_angstrom": [[5.218, 5.362, 8.222], [1.611, 6.133, 11.562], [8.416, 3.864, 9.64], [4.324, 3.213, 6.333], [1.137, 1.319, 6.149], [6.629, 0.207, 6.351], [0.399, 10.289, 8.303], [4.559, 6.758, 7.663], [2.552, 3.914, 12.699], [2.68, 1.222, 12.808], [2.836, 3.386, 5.691], [2.194, 7.564, 6.879], [0.983, 8.166, 10.015], [7.838, 1.337, 8.468], [1.012, 2.809, 9.438], [9.655, 6.26, 10.318], [4.456, 1.588, 6.462], [9.238, 9.45, 10.133], [6.738, 6.549, 11.506], [9.864, 1.54, 13.29], [5.404, 5.201, 9.796], [4.555, 9.665, 9.67], [3.945, 10.269, 11.065], [7.155, 2.529, 12.452], [0.028, 6.51, 5.73], [9.676, 0.106, 12.557], [10.154, 7.907, 7.884], [0.397, 7.06, 11.055], [5.563, 3.87, 5.457], [4.366, 4.037, 7.755], [1.986, 2.513, 12.147], [4.326, 9.26, 6.51], [7.028, 4.199, 6.159], [9.606, 4.952, 9.357], [10.134, 7.987, 12.164], [3.38, 8.829, 8.875], [7.637, 2.713, 6.367], [5.753, 8.667, 10.199], [1.75, 10.025, 15.08], [1.472, 2.885, 6.427], [4.317, 5.639, 12.059], [7.685, 8.983, 12.067], [6.443, 8.123, 11.557], [0.607, 7.782, 6.56], [2.771, 5.512, 12.534], [0.201, 0.11, 6.682], [9.227, 9.276, 11.765], [10.405, 1.23, 14.807], [0.423, 2.459, 12.521], [7.664, 1.82, 11.038], [5.43, 8.333, 12.826], [1.792, 2.91, 8.019], [9.182, 0.542, 6.37], [5.745, 5.268, 11.372], [8.495, 2.217, 9.682], [9.522, 5.233, 7.78], [8.545, 2.472, 13.365], [2.112, 2.373, 10.536], [10.381, 8.952, 9.116], [7.81, 1.194, 6.867], [5.103, 0.162, 6.903], [3.623, 8.076, 7.449], [0.546, 4.32, 9.724], [10.12, 1.945, 9.607], [5.194, 0.178, 8.511], [0.514, 9.245, 5.846], [6.644, 5.122, 7.454], [0.252, 3.848, 5.954], [9.777, 5.136, 6.193], [3.304, 10.257, 12.576], [2.593, 6.373, 13.895], [8.309, 4.967, 5.471], [10.486, 4.55, 21.868], [5.352, 8.438, 23.718], [5.353, 5.719, 23.534], [1.855, 6.974, 25.116], [1.854, 5.72, 23.534], [8.123, 5.404, 17.33], [8.887, 5.749, 21.478], [5.35, 1.718, 25.107], [1.788, 4.134, 16.325], [3.6, 0.425, 25.472], [7.127, 1.773, 21.742], [7.101, 9.556, 24.004], [0.102, 4.311, 24.022], [1.849, 3.193, 23.725], [10.359, 8.629, 20.087], [7.098, 2.866, 25.542], [8.848, 1.718, 25.11], [8.851, 3.197, 23.729], [4.323, 9.467, 17.455], [4.491, 7.451, 17.123], [8.551, 9.377, 19.241], [7.1, 8.12, 25.538], [1.845, 0.47, 23.521], [8.855, 5.724, 23.54], [8.848, 0.471, 23.521], [1.853, 8.44, 23.718], [0.052, 9.827, 21.869], [0.099, 2.865, 25.543], [5.35, 0.467, 23.52], [3.63, 4.506, 21.93], [3.601, 4.308, 24.014], [6.977, 3.098, 20.242], [5.381, 9.765, 19.704], [6.886, 8.413, 19.841], [3.603, 8.122, 25.537], [1.834, 3.8, 21.21], [5.501, 0.453, 21.442], [5.291, 5.581, 21.361], [10.492, 4.909, 17.967], [6.12, 7.59, 18.222], [5.352, 6.972, 25.117], [4.376, 10.227, 13.878], [5.519, 1.674, 19.638], [5.213, 5.579, 16.435], [7.098, 0.424, 25.477], [3.605, 5.677, 25.489], [3.243, 6.682, 18.472], [9.881, 2.437, 17.362], [7.153, 4.436, 21.887], [3.602, 9.557, 24.0], [0.176, 0.187, 19.674], [6.769, 3.273, 15.768], [7.102, 5.677, 25.494], [2.954, 0.622, 19.111], [8.852, 8.443, 23.726], [3.631, 10.03, 21.849], [9.119, 0.65, 18.105], [5.352, 3.192, 23.723], [0.11, 5.678, 25.497], [1.848, 1.718, 25.109], [8.519, 1.809, 19.66], [9.256, 0.971, 21.426], [6.31, 1.254, 15.46], [6.993, 6.823, 21.014], [0.103, 9.558, 24.002], [0.097, 0.424, 25.477], [8.854, 6.975, 25.122], [1.92, 0.514, 21.27], [7.101, 4.311, 24.019], [6.968, 9.619, 21.73], [3.599, 2.866, 25.538], [0.106, 8.121, 25.536], [2.955, 2.116, 21.31], [1.03, 3.191, 17.501], [4.513, 0.47, 18.404], [9.184, 5.427, 18.477], [9.333, 6.827, 19.047], [1.662, 1.504, 16.6], [1.882, 5.685, 20.292], [2.728, 6.876, 19.901], [1.905, 8.004, 14.581], [7.6, 0.772, 16.843], [5.384, 9.067, 14.185], [1.734, 3.238, 19.137], [2.527, 7.753, 16.194], [4.844, 1.443, 16.873], [7.273, 5.76, 14.591], [5.581, 4.444, 19.81], [0.274, 7.708, 14.735], [6.153, 1.798, 13.47], [9.768, 7.461, 21.489], [10.41, 10.214, 16.79], [0.829, 0.454, 15.825], [3.976, 7.067, 20.789], [2.412, 8.941, 12.876], [4.886, 8.032, 15.151], [6.494, 3.972, 12.005], [8.567, 4.575, 19.633], [6.828, 5.013, 16.024], [6.598, 9.795, 14.725], [1.832, 8.154, 19.92], [0.369, 2.013, 21.617]]}, "structure_after_r2SCAN": {"cell_angstrom": [10.5, 10.5, 31.0], "elements": "Si O O Si O O O O O O O O O O Si O O O O Si O Si O Si O O O Si O O Si O Si Si O O O O O Si O O Si Si Si Si Si O O O O O O Si Si O O O Si Si Si Si O O O O O O Si Si O O O O O Hf O O Hf Hf O O O Hf Hf O Hf O Hf O O Hf O O O O O O O O O O Hf Hf O Hf O Hf Hf Hf O O Hf O O O O O O O O Hf O O O O O O Hf O O Hf O Hf Hf O Hf O Hf Hf Hf O O O O Mo Mo P O O O P Mo O P O O O O O O O O O P O O O O O Mo O O O", "tags": "011000001100101101111111010100100110011011101011111001101100001100000110122221121212221222111222221221211121111121112211121121211222111122212122111111111111111111111111111111", "positions_angstrom": [[5.218, 5.362, 8.222], [1.551, 6.157, 11.557], [8.408, 3.883, 9.629], [4.324, 3.213, 6.333], [1.137, 1.319, 6.149], [6.629, 0.207, 6.351], [0.399, 10.289, 8.303], [4.559, 6.758, 7.663], [2.472, 3.971, 12.734], [2.533, 1.284, 12.798], [2.836, 3.386, 5.691], [2.194, 7.564, 6.879], [0.976, 8.19, 10.029], [7.838, 1.337, 8.468], [1.001, 2.844, 9.428], [9.62, 6.288, 10.303], [4.456, 1.588, 6.462], [9.192, 9.434, 10.09], [6.67, 6.617, 11.502], [9.776, 1.617, 13.188], [5.366, 5.242, 9.795], [4.514, 9.703, 9.673], [3.835, 10.332, 11.028], [7.079, 2.573, 12.362], [0.028, 6.51, 5.73], [9.628, 0.18, 12.451], [10.154, 7.907, 7.884], [0.349, 7.091, 11.054], [5.563, 3.87, 5.457], [4.366, 4.037, 7.755], [1.894, 2.598, 12.132], [4.326, 9.26, 6.51], [7.028, 4.199, 6.159], [9.593, 4.973, 9.356], [10.063, 8.028, 12.132], [3.38, 8.829, 8.875], [7.637, 2.713, 6.367], [5.704, 8.74, 10.244], [1.626, 10.093, 15.167], [1.472, 2.885, 6.427], [4.247, 5.677, 12.058], [7.63, 9.052, 12.084], [6.382, 8.187, 11.597], [0.607, 7.782, 6.56], [2.702, 5.569, 12.553], [0.201, 0.11, 6.682], [9.166, 9.317, 11.725], [10.35, 1.32, 14.674], [0.309, 2.565, 12.412], [7.627, 1.847, 10.985], [5.352, 8.372, 12.857], [1.792, 2.91, 8.019], [9.182, 0.542, 6.37], [5.682, 5.334, 11.372], [8.49, 2.24, 9.656], [9.522, 5.233, 7.78], [8.439, 2.52, 13.306], [2.101, 2.444, 10.534], [10.381, 8.952, 9.116], [7.81, 1.194, 6.867], [5.103, 0.162, 6.903], [3.623, 8.076, 7.449], [0.538, 4.355, 9.711], [10.115, 1.97, 9.577], [5.194, 0.178, 8.511], [0.514, 9.245, 5.846], [6.644, 5.122, 7.454], [0.252, 3.848, 5.954], [9.777, 5.136, 6.193], [3.176, 10.335, 12.532], [2.488, 6.448, 13.89], [8.309, 4.967, 5.471], [9.952, 4.744, 21.624], [4.838, 8.594, 23.476], [4.839, 5.875, 23.292], [1.341, 7.13, 24.873], [1.34, 5.876, 23.292], [7.995, 5.734, 16.829], [8.324, 5.882, 21.251], [4.836, 1.874, 24.865], [1.638, 4.261, 16.101], [3.086, 0.581, 25.23], [6.635, 1.898, 21.466], [6.587, 9.712, 23.762], [-0.412, 4.467, 23.779], [1.335, 3.349, 23.483], [9.929, 8.888, 19.656], [6.584, 3.021, 25.299], [8.335, 1.874, 24.868], [8.338, 3.352, 23.486], [3.903, 9.527, 17.327], [4.216, 7.513, 17.124], [8.099, 9.853, 19.167], [6.587, 8.276, 25.295], [1.331, 0.626, 23.278], [8.342, 5.88, 23.298], [8.334, 0.627, 23.279], [1.34, 8.596, 23.475], [-0.477, 9.935, 21.58], [-0.414, 3.021, 25.301], [4.836, 0.623, 23.278], [3.135, 4.632, 21.683], [3.088, 4.464, 23.772], [6.459, 3.216, 19.972], [5.036, 9.962, 19.499], [6.599, 8.615, 19.848], [3.089, 8.278, 25.294], [1.328, 3.962, 21.0], [4.946, 0.638, 21.212], [4.777, 5.735, 21.122], [10.272, 5.152, 17.653], [5.804, 7.762, 18.225], [4.839, 7.128, 24.874], [4.284, 10.345, 13.798], [4.994, 1.879, 19.424], [5.002, 5.723, 16.357], [6.584, 0.58, 25.234], [3.091, 5.833, 25.246], [2.928, 6.816, 18.466], [9.603, 2.693, 17.065], [6.706, 4.552, 21.598], [3.089, 9.712, 23.758], [-0.154, 0.435, 19.403], [6.472, 3.419, 15.597], [6.589, 5.833, 25.252], [2.557, 0.725, 18.935], [8.339, 8.599, 23.484], [3.133, 10.183, 21.61], [8.822, 0.999, 17.907], [4.838, 3.348, 23.48], [-0.404, 5.834, 25.255], [1.334, 1.874, 24.866], [8.152, 2.199, 19.422], [8.736, 1.101, 21.182], [6.004, 1.37, 15.3], [6.411, 6.996, 20.972], [-0.41, 9.714, 23.76], [-0.417, 0.579, 25.235], [8.341, 7.131, 24.88], [1.416, 0.664, 21.034], [6.588, 4.466, 23.777], [6.443, 9.801, 21.582], [3.086, 3.022, 25.295], [-0.407, 8.277, 25.294], [2.446, 2.266, 21.084], [0.758, 3.442, 17.28], [4.096, 0.562, 18.194], [9.016, 5.901, 18.025], [9.326, 7.377, 18.205], [1.423, 1.665, 16.556], [1.342, 5.896, 20.138], [2.252, 7.062, 19.819], [1.764, 8.07, 14.585], [7.312, 1.019, 16.664], [5.194, 9.127, 14.19], [1.411, 3.469, 18.928], [2.208, 7.747, 16.235], [4.504, 1.501, 16.648], [6.782, 5.867, 14.25], [5.175, 4.671, 19.531], [0.118, 7.82, 14.624], [6.026, 1.823, 13.303], [8.758, 7.744, 20.752], [10.118, 10.405, 16.685], [0.66, 0.564, 15.788], [3.425, 7.246, 20.795], [2.291, 9.036, 12.882], [4.492, 8.159, 15.101], [6.446, 4.028, 11.95], [8.289, 5.258, 19.232], [6.564, 5.172, 15.761], [6.381, 9.818, 14.817], [1.402, 8.362, 19.773], [-0.164, 2.152, 21.413]]}, "run_times": ["melt and quench of 2 cells with the learned potential PET-MAD, 64 runs (174 atoms): 2,265 to 5,448 s each on 4 vCPUs (AMD EPYC, Intel Xeon).", "r²SCAN relaxation, 127 runs (174 atoms): 117 to 1,138 s each on 16 vCPUs (AMD EPYC, Intel Xeon).", "HSE06 single point, 4 runs (174 atoms): 547 to 857 s each on 16 vCPUs (AMD EPYC)."]}